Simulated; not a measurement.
{"fragment": "CH2C(CH)CH", "formula": "C4H4", "face": "CsCl-type RuSi(110)", "about": "Part of a network of reactions for the thermal atomic layer deposition of RuSi on itself. The slab was cut from the crystal at rev-vdW-DF2's lattice (a = 2.931 Å), and is 6.3 Å thick, with its lowest 50% of atoms held and Ru and Si outermost. In rev-vdW-DF2 it had the lowest surface energy of 8 endings of 5 low-index faces that aren't polar, each in its smallest cell, at chemical potentials midway between those of the film's equilibria with its two neighbouring solids. In rev-vdW-DF2's tests of this slab with Cl, CO and an adatom, a finer k-mesh than the energies' moved an energy of adsorption by up to 0.03 eV (1.5%), a wider cell (where the site was the same) by 0.02 eV (1.1%), and more held layers by 0.04 eV (2.2%), where the percentages are of those energies' mean size. The film is taken to be this form of the crystal, though it may grow in another, or be amorphous.", "method": "Plane-wave PAW DFT. rev-vdW-DF2 made the structures and vibrations, from starts that learned potentials proposed, and r²SCAN+rVV10, optB88-vdW and RPBE are single points on those structures. optB88-vdW is close kin to rev-vdW-DF2, so their agreement shows little, and RPBE has no dispersion, so it binds large fragments too weakly. A star marks what is adsorbed. Each fragment is alone in its cell on a clean face, where a film that grows is crowded and rough. Energies are electronic, with no zero-point energy unless they say so. The slab is Ru32Si32, with its lowest 32 atoms held, in a cell of 0.97 nm² by 22.5 Å, with a dipole correction. Its k-mesh is 2×2 shifted for structures and 3×3 for energies, which are extrapolated from a Gaussian smearing of 0.2 eV. Each energy had a search for lower electronic states. rev-vdW-DF2's also tested for a magnet, and the other methods have spin only where it found one. Free molecules and solids were relaxed in rev-vdW-DF2 too, in cells and meshes of their own, and each method has one cutoff for them and the slab. Atoms count as bonded within 1.22 times the sum of their covalent radii plus 0.1 Å, and hollows of different stacking aren't told apart. Wavenumbers are with the slab held still, so by the reduced mass the stretch of a bond to one of its atoms is too low, by up to about half where that atom is much the lighter.", "search": "The learned potential PET-MAD relaxed 112 starts, which were made by docking it at random sites. It then tried 64 changes to the lowest. Another learned potential relaxed 144 more starts. DFT relaxed 4 of the proposed structures.", "known_errors": ["Against 9 binding energies of H, O and small molecules on Ru, Rh and Ir, derived from measurements, the mean absolute error was 0.33 eV (29% of the mean size) in rev-vdW-DF2, 0.49 (43%) in r²SCAN+rVV10, 0.33 (29%) in optB88-vdW and 0.29 (25%) in RPBE. In rev-vdW-DF2, all of them were too strong. RPBE's error is mostly that of NH₃ and two alkanes, which it binds too weakly or not at all. In rev-vdW-DF2, 7 differences between them of over 0.2 eV (0.61 on average) were 25% off, and 100% had the right sign. So rev-vdW-DF2 missed our pass mark (0.2 eV and 25%, with differences under 50% off and 85% right in sign). Trends between faces are barely tested. No measured case had a halogen, a precursor or a large ligand, or was on Mo or a compound.", "A random 75 early fragments were searched again, about three times as hard and from another seed. In rev-vdW-DF2 that found a state over 0.1 eV lower (3% of a mean formation energy) in 6 of them, by at most 0.8 eV. The larger ones among them had had about 50 to 65 starts on PET-MAD, where later ones have 112."], "first_starts_that_became_something_else_on_PET-MAD": {"cyclo[C(CH)CH2CH]*": 7, "cyclo[C(CH2)CHCH]*": 7, "CHCH2CCH*": 2, "CH2CHCCH*": 1}, "formation_energy_eV": {"reaction": "4 CH4(g) → CH2C(CH)CH* + 6 H2(g)", "rev-vdW-DF2": 5.04, "r²SCAN+rVV10": 5.45, "optB88-vdW": 5.13, "RPBE": 6.72, "range": "1.68 eV, 30% of their mean size (0.41 eV without RPBE)", "signs": "agree"}, "in_rev-vdW-DF2": {"bonded": "C to 1 Ru and 1 Si (×2); C to 1 Ru (×2)", "bonds_to_the_slab_Å": {"C1–Si(s)": [1.84], "C1–Ru(s)": [2.3], "C3–Ru(s)": [2.07], "C4–Si(s)": [1.84], "C4–Ru(s)": [2.3], "C6–Ru(s)": [2.3]}, "own_bonds_Å": {"C1–H2": 1.11, "C1–C3": 1.46, "C3–C4": 1.46, "C4–H5": 1.11, "C3–C6": 1.43, "C6–H7": 1.09, "C6–H8": 1.09}, "bader_charge_e": -1.75, "bader_charges_e": {"C1": -0.87, "H2": 0.04, "C3": -0.06, "C4": -0.87, "H5": 0.04, "C6": -0.12, "H7": 0.05, "H8": 0.04}, "work_function_eV": {"clean": 5.14, "with_it": 4.51}, "d_band_centre_of_the_bonded_atoms_when_clean_eV": -1.33, "largest_move_of_a_slab_atom_Å": 0.37, "wavenumbers_cm-1": "161 240 257 310 324 406 657 661 668 724 773 777 919 944 983 1123 1141 1297 1312 1439 2862 2865 3026 3118", "poses_and_their_eV_above_it_on_the_structures_mesh": [["C to 1 Ru and 1 Si (×2); C to 1 Ru (×2)", 0.0], ["C to 2 Ru and 1 Si; C to 1 Ru (×2); C to 1 Ru and 1 Si", 0.2], ["C to 1 Ru and 1 Si (×2)", 0.43]], "structure_Å": "C1 0.00 0.00 1.38; H2 0.81 0.51 1.94; C3 -0.35 -1.31 1.92; C4 -1.46 -2.07 1.38; H5 -1.67 -3.00 1.94; C6 0.78 -2.10 2.32; H7 0.62 -3.12 2.67; H8 1.69 -1.61 2.67; Si(s) -0.93 0.88 0.05; Ru(s) 0.41 -1.84 0.06; Si(s) -2.60 -1.49 0.05"}, "run_times": ["a search for a fragment's poses with the learned potential PET-MAD (72 atoms): 291 s on 16 vCPUs (AMD EPYC).", "relaxations with a learned potential, and not DFT (72 atoms): 18 s on one shared H100.", "rev-vdW-DF2 relaxation of a slab, 5 runs (64 to 72 atoms): 22 to 66 s each on 16 vCPUs (AMD EPYC).", "rev-vdW-DF2 single point on a slab, with a search for lower electronic states, 3 runs (64 to 72 atoms): 13 to 132 s each on 16 vCPUs (AMD EPYC).", "r²SCAN+rVV10 single point on a slab, with a search for lower electronic states, 2 runs (64 to 72 atoms): 57 to 102 s each on 16 vCPUs (AMD EPYC).", "optB88-vdW single point on a slab, with a search for lower electronic states, 2 runs (64 to 72 atoms): 25 to 28 s each on 16 vCPUs (AMD EPYC).", "RPBE single point on a slab, with a search for lower electronic states, 2 runs (64 to 72 atoms): 15 to 102 s each on 16 vCPUs (AMD EPYC, Intel Xeon).", "rev-vdW-DF2 force constants of an adsorbate by finite differences in the DFT code, 2 runs (72 atoms): 336 to 421 s each on 16 vCPUs (Intel Xeon)."]}